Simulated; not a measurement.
{"title": "The resistivity that dilute Pd adds to Cu", "method": "Plane-wave PAW DFT in our DFT code, at 570 eV with a Fermi–Dirac smearing of 0.1 eV. In a small cell of 64 sites, r²SCAN relaxed each defect from one or more shaken starts with no symmetry, and the lowest end was searched for lower electronic and magnetic states in each functional but LAK, which is run without spin, and only where r²SCAN finds no moment. A moment that gains under 0.01 eV is dropped. That form, and up to two within 0.2 eV of it, were then relaxed with their symmetry held in a large cell of 216 sites at the crystal's own lattice, which chose between them. The resistivity is that of a lone defect in the infinite metal, to all orders in the large cell's self-consistent potential (on 4×4×4 k-points), and is averaged over its equivalent sites and orientations. One at.% is one defect for each 100 of the crystal's atoms. PBEsol, RPBE and LAK take the same structure, scaled to their own volume of the crystal. It's the cold, dilute limit, with no phonons, clusters or Kondo effect, and with no spin–orbit coupling unless that is named.", "our tests": "In our r²SCAN tests on about ten symmetric defects in six good metals, a denser mesh or a smearing of 0.04 eV changed the resistivity by at most 2%, and a cell of half the size by at most 4% (or 5% for one very weak scatterer). On 28 impurities' places, about twice as many fresh starts of the same kinds found nothing lower by more than about 0.01 eV, but other kinds of start often did. The functionals' spread is no bound on the error. Where H, B, C, N, O, F, P, S, Cl or Ar stands for a host atom, it was also searched from farther off that site. That found a lower form or pair at about one site in five, as their records say. Other guests had that search only in a few roomy hosts. About 600 of the searched sites also had a wider search in VASP, which led to a still lower form or pair at about 4% of them, so some of the rest probably have one too.", "lab check": "This method passed its lab check on elemental metals. The main method differed from the measured residual resistivities of 67 solutes and vacancies, in 12 elemental metals, by 30% on average, where our limit for passing is 35%. The 6 vacancies were off by a factor of 1.6 on average (5 too high), and the 12 solutes in cobalt by a factor of 1.6 on average (11 too low). The worst was a magnetic solute, too low by a factor of 4.9 in r²SCAN, but within a quarter in three other functionals. The main method differed from 6 less certain values, among them Ru's only two, by a factor of 2.3 on average. We found no measurement for Rh, Ir or a compound.", "host": {"formula": "Cu", "structure": "fcc", "space group": "Fm-3m (225)", "a, b and c in r²SCAN, Å": [3.576, 3.576, 3.576]}, "defects": [{"defect": "Pd on the Cu site", "the added resistivity in the dilute limit, in µΩ·cm per at.%, as a mean over directions": {"r²SCAN": 0.774, "PBEsol": 0.814, "RPBE": 0.771, "LAK": 0.727}, "the methods' range, as % of their mean": 11, "that resistivity from the small cell, in r²SCAN": {"relaxed": 0.733, "with the host's atoms left on their sites": 0.661}, "the relaxed defect, in r²SCAN": {"nearest atoms' distances from it, Å (and those of their sites in the perfect crystal)": ["12 Cu at 2.57 (2.53)"], "largest move of a host atom, Å": 0.04, "swelling of the crystal at a fixed number of sites, Å³, from the stress": 4.3, "Bader charge, e": -0.42}, "search": {"starts": 1}}], "series": ["The resistivity of Pd in place of an atom in conductors for wiring", "The resistivity of foreign atoms on the Cu site of Cu"], "structures, in r²SCAN": {"crystal": {"primitive vectors, Å": [[0.0, 1.7879, 1.7879], [1.7879, 0.0, 1.7879], [1.7879, 1.7879, 0.0]], "atoms, Å": ["Cu 0 0 0"], "supercell, in primitive vectors": [[6, 0, 0], [0, 6, 0], [0, 0, 6]]}, "Pd on the Cu site": {"place in the crystal, Å": [0.0, 0.0, 0.0], "nearest atoms, from there": ["Pd 0 0 0", "Cu 1.819 1.819 0", "Cu -1.819 -1.819 0", "Cu 1.819 0 1.819", "Cu 0 -1.819 1.819", "Cu -1.819 0 -1.819", "Cu 0 1.819 -1.819", "Cu 0 1.819 1.819", "Cu -1.819 0 1.819", "Cu -1.819 1.819 0", "Cu 0 -1.819 -1.819", "Cu 1.819 0 -1.819", "Cu 1.819 -1.819 0", "Cu 0 0 3.576", "Cu 0 3.576 0", "Cu -3.576 0 0", "Cu 3.576 0 0", "Cu 0 -3.576 0", "Cu 0 0 -3.576"]}}, "run_times": ["r²SCAN relaxation of the perfect crystal in our DFT code (1 atoms): 4 s on 8 vCPUs (AMD EPYC).", "r²SCAN relaxations from several starts, without symmetry, in our DFT code (64 atoms): 569 s on 16 vCPUs (AMD EPYC).", "r²SCAN search for lower electronic states in our DFT code (64 atoms): 322 s on 16 vCPUs (AMD EPYC).", "PBEsol stresses of the perfect crystal, for its volume, in our DFT code (1 atoms): 5 s on 8 vCPUs (AMD EPYC).", "PBEsol search for lower electronic states in our DFT code (64 atoms): 122 s on 16 vCPUs (AMD EPYC).", "RPBE stresses of the perfect crystal, for its volume, in our DFT code (1 atoms): 6 s on 8 vCPUs (AMD EPYC).", "RPBE search for lower electronic states in our DFT code (64 atoms): 156 s on 16 vCPUs (AMD EPYC).", "r²SCAN relaxation in our DFT code (216 atoms): 107 s on 16 vCPUs (AMD EPYC).", "r²SCAN residual resistivity in our DFT code, 3 runs (64 to 216 atoms): 41 to 348 s each on 16 vCPUs (AMD EPYC).", "PBEsol residual resistivity in our DFT code (216 atoms): 220 s on 16 vCPUs (AMD EPYC).", "RPBE residual resistivity in our DFT code (216 atoms): 255 s on 16 vCPUs (AMD EPYC).", "LAK stresses of the perfect crystal, for its volume, in our DFT code (1 atoms): 6 s on 8 vCPUs (AMD EPYC).", "LAK residual resistivity in our DFT code (216 atoms): 275 s on 16 vCPUs (AMD EPYC).", "r²SCAN single point on the perfect supercell in our DFT code, 2 runs (64 to 216 atoms): 12 to 35 s each on 16 vCPUs (AMD EPYC).", "PBEsol single point on the perfect supercell in our DFT code (216 atoms): 30 s on 16 vCPUs (AMD EPYC).", "RPBE single point on the perfect supercell in our DFT code (216 atoms): 32 s on 16 vCPUs (AMD EPYC).", "r²SCAN stresses of the perfect crystal, for its volume, in our DFT code (1 atoms): 7 s on 8 vCPUs (AMD EPYC)."]}